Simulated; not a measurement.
{"formula": "NiPd3P2", "space_group": "Ibam", "property": "electric field gradients and quadrupole couplings", "method": {"name": "r²SCAN", "program": "our DFT code", "known_error": "In our tests on 74 crystals, 83 quadrupole couplings of various elements lay typically 10% from the measured ones, and within 25% four times in five, though small ones can be far off."}, "notes": ["The gradients are for atoms at rest. Vzz is the tensor's principal value of largest size. A coupling is the size of eQVzz/h, for the isotope's tabulated quadrupole moment Q (Stone, IAEA, INDC(NDS)-0833, 2021). A site's number counts its element's sites in the structure's order.", "The gradient at Ni is less sure than the known error says. In our repeats of gradients over 0.3 × 10²¹ V/m² that passed our other checks, our DFT code's and VASP's sizes differed by over a quarter at 17 of 48 sites of Ni and 12 of 44 of Ir, against 4% of all others."], "caution": "Some of these results are doubtful; see the notes after them.", "values": {"sites": {"Ni": {"Vzz_1e21_V_per_m2": -1.69, "asymmetry": 0.48, "Vzz_axis": "along c", "isotope": "61Ni", "quadrupole_coupling_size_MHz": 6.62, "highest_NQR_line_MHz": 3.43}, "Pd1": {"Vzz_1e21_V_per_m2": null}, "Pd2": {"Vzz_1e21_V_per_m2": null}, "P": {"Vzz_1e21_V_per_m2": -3.69, "asymmetry": 0.12}}}, "structure": {"cell": {"a": 5.718, "b": 11.557, "c": 5.113}, "sites": [["Ni", "4a", 0, 0, 0.25], ["Pd", "4b", 0.5, 0, 0.25], ["Pd", "8j", 0.2048, 0.1877, 0], ["P", "8j", 0.2224, 0.8826, 0]], "relaxed_in": "r²SCAN", "starting_structure": "a calculated one from the Alexandria database"}, "ground_state": {"method": "r²SCAN", "program": "our DFT code", "energy_above_hull_meV_per_atom": 79, "magnetic_order": "none"}, "notes_on_the_results": {"notes": ["In 10²¹ V/m², Vzz comes out as −6.03 (asymmetry 0.19) at Pd1 and +2.95 (asymmetry 0.45) at Pd2. That isn't given as a value, since it's what is left of large parts that cancel, on which our codes have disagreed.", "By Löwdin's projections, Ni's d orbitals hold 8.87 electrons, and dxy + dx²−y² − (dxz + dyz)/2 − dz² is +0.02, with z along the axis of Vzz. These counts move charge from anions to cations, so they compare only between sites with like neighbours, and to about 0.03 electron. A positive imbalance makes Vzz more positive, but uneven p orbitals, which aren't counted, often outweigh it.", "At P, a coarser mesh of k-points may change the gradient by up to a quarter, or by 0.04 × 10²¹ V/m² where it is small."]}, "run_times": {"this_property": ["Our DFT code, r²SCAN single point with electric field gradients, 2 runs (12 atoms): 11 s (600 k-points) and 38 s (1,176 k-points) on 16 vCPUs (Intel Xeon).", "Our DFT code, r²SCAN single point (12 atoms, 600 k-points): 28 s on 16 vCPUs (Intel Xeon).", "Together these used 21 vCPU-minutes."]}}